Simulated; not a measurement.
{"formula": "Ca2InSnN", "space_group": "P4/mmm", "property": "plasma frequency and Fermi velocity", "method": {"name": "r²SCAN", "program": "The DFT code and BoltzTraP2 26.3.1", "known_error": "In our tests on 28 metals, its plasma frequencies missed the measured ones by 13% in the median and were mostly too high, most of all in the magnets Fe and FeSn, at 1.7 and 2.6 times the measured."}, "notes": ["BoltzTraP2 interpolated the bands from 448 irreducible k-points. The sums over the Fermi surface are at 300 K, without spin–orbit coupling. The plasma frequency is Drude's, unscreened. All electrons are taken to have one mean free path λ, which isn't calculated. Correlations that make electrons heavier are left out."], "structure": {"cell": {"a": 4.824, "c": 4.672}, "sites": [["Ca", "2e", 0, 0.5, 0.5], ["In", "1a", 0, 0, 0], ["Sn", "1c", 0.5, 0.5, 0], ["N", "1b", 0, 0, 0.5]], "relaxed_in": "r²SCAN", "starting_structure": "a calculated one from the Alexandria database"}, "values": {"plasma_frequency_eV": 3.77, "rms_fermi_velocity_1e5_m_per_s": 6.29, "resistivity_times_mean_free_path_1e-16_ohm_m2": 24.4, "lowest_plasma_frequency_eV": 3.56, "highest_plasma_frequency_eV": 4.15, "resistivity_times_mean_free_path_along_best_axis_1e-16_ohm_m2": 20.4, "resistivity_times_mean_free_path_along_worst_axis_1e-16_ohm_m2": 27.2}, "ground_state": {"method": "r²SCAN", "program": "dft", "energy_above_hull_meV_per_atom": 86, "magnetic_order": "none"}, "notes_on_the_results": {"notes": ["The plasma frequency is 3.56 eV in the ab plane and 4.15 along c, with a root mean square of 3.77. On their own k-mesh, these sums have 0.30 states per eV and atom at the Fermi level.", "The resistivity times λ is 27.2 × 10⁻¹⁶ Ω m² in the ab plane and 20.4 along c, with a harmonic mean of 24.4."]}, "run_times": {"this_property": ["r²SCAN single point with band energies, 4 runs (5 atoms, 384 k-points): from 10 s (bands at 75 k-points) to 21 s (bands at 320 k-points) on 4 vCPUs (Intel Xeon), summing to 62 s.", "r²SCAN single point with band energies (5 atoms, 384 k-points, bands at 448 k-points): 9 s on 16 vCPUs (Intel Xeon).", "BoltzTraP2, band interpolation and Boltzmann transport, 3 runs (5 atoms, 3 bands): from 7 s (75 irreducible k-points) to 10 s (448 irreducible k-points) on 4 vCPUs (Intel Xeon), summing to 24 s.", "Together these used 8.1 vCPU-minutes."]}}